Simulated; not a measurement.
{"formula": "ZnGa2O4", "space_group": "Imma", "property": "barrier to an ion's migration", "of": {"ion": "Zn", "charge": 2, "mechanism": "interstitial", "path": "the easiest"}, "method": {"name": "HSE06 in a supercell, on paths from nudged elastic bands in the learned potential PET-MAD", "program": "The DFT code, with UPET 0.3.1 and ASE 3.30 for the paths", "known_error": "In our tests on 21 barriers of charged defects in insulators, nearly all of them vacancies, HSE06 missed the measured one by 0.16 eV on average and was too low in 17, where r²SCAN missed by 0.13 eV."}, "notes": ["The barrier is the least energy, above the lowest form of one isolated interstitial, at which the hops that were found join into an endless path. The energy to make the interstitial, its binding to other defects, and zero-point motion are left out.", "The supercell has 56 atoms and repeats every 8.3 Å, with the crystal's lattice held. The interstitial is made by adding Zn²⁺, against a uniform background charge, so no polaron goes with it. The lattice is r²SCAN's, and HSE06's own could give another barrier. The potential has no notion of charge, so its own energies may be those of another charge.", "The potential's own figures, the hops' lengths and the size corrections come from structures that the learned potential PET-MAD relaxed and DFT didn't. The potential was trained on r²SCAN, and has no notion of charge.", "Each energy has its own size correction, for the strain between the defect and its periodic copies, which the potential finds in a cell of 224 atoms. By a sum over point charges, the charge's interaction with its copies makes the barrier too high by about 0.6 eV divided by the static permittivity, which wasn't calculated.", "HSE06 samples the supercell's whole zone with one special k-point.", "The search follows a limited number of forms and hops, and can miss a lower path.", "Fixed settings of the search for hops, unless a run says otherwise: BFGS relaxes the defect's forms to 0.015 eV/Å or for 150 steps, whichever comes first. Each hop is first relaxed halfway along, in up to 5 of the roomiest ways past the atoms in between. Only hops that may bear on a barrier, and a few more, get a band, by one of those ways. Another way gets one only if its middle lies below that band's top, so a lower way can be missed. A band starts with 5 to 9 images between its ends, and has springs of 1 eV/Å² and the improved tangent. FIRE moves it to 0.3 eV/Å or for 25 steps, and then, with its top image climbing and looser limits for the others, to 0.04 eV/Å or for 80 steps. A band that passes a resting place is split there. A top image that hasn't settled is then moved on its own, by BFGS. A hop is given up if its ends relax to other places, if over 0.12 eV/Å is left on its top image, or if an atom jumps over 2.2 Å between images. In a larger cell BFGS relaxes each form and saddle to 0.01 eV/Å or for 110 steps, with a saddle kept from moving along its unstable mode, or along its band if none is found. It counts as lost there if its fastest atom's distance to one of its 4 nearest neighbours changes by over 0.3 Å. Any band still running 120 minutes into the search is stopped, and so is any relaxation at 180 minutes.", "Fixed settings of the denser bands in PET-MAD: up to 12 hops that still have no saddle, and may decide the easiest path or the barrier that was asked for, get such bands from two starts, and keep the lower. Those have 7 to 35 images between their ends, whatever number the run has set, and springs of 5 eV/Å². FIRE moves them whole for up to 250 steps, and only then do their top images climb, by BFGS. They are given up 220 minutes into the search, and in this potential the search's other two limits on time are 180 minutes longer than usual.", "Fixed settings of DFT's correction of a hop: it takes up to 10 quasi-Newton steps, which start from the potential's force constants and move no atom over 0.2 Å. They end once the next is predicted to change the energy by under 0.02 eV, or 0.06 after the last that is allowed, and that change is added. A saddle whose first forces reach 0.15 eV/Å (rms) is also tested by a step off it, if any step is left. HSE06 takes its own such steps after the semilocal functional's, from that one's geometry and force constants wherever it has settled the cell.", "The remaining notes are on the crystal's structure and ground state.", "The gap of an oxide of Zn, Cd, In or tetravalent Sn in r²SCAN is often half the real one."], "caution": "Some of these results are doubtful; see the notes after them.", "structure": {"cell": {"a": 5.811, "b": 5.934, "c": 8.328}, "sites": [["Zn", "4c", 0.25, 0.25, 0.25], ["Ga", "4a", 0, 0, 0], ["Ga", "4e", 0, 0.25, 0.6347], ["O", "8h", 0, 0.005, 0.2354], ["O", "8i", 0.2352, 0.25, 0.9979]], "relaxed_in": "r²SCAN", "starting_structure": "a guess, made by putting other elements into another crystal's structure, and relaxing or resizing it with learned potentials"}, "values": {"barrier_eV": 0.03, "path_crosses_the_crystal": "along a", "hops_calculated_in_DFT": [{"between": "form A and form A", "atoms_move_by_Å": [1.77, 1.77], "saddle_above_the_lowest_form_eV": 0.03}], "energy_above_the_lowest_form_eV": {"form B": 0.0, "form A": 0.03}, "neighbours_of_the_ion_that_moves_farthest": {"at_the_limiting_saddle": "3 O at 1.84 to 1.87 Å, 1 more O at 2.27 Å and 3 Ga at 2.65 to 3.05 Å", "nearest_other_atom_there": "Zn at 2.44 Å", "nearest_O_there_had_they_not_moved": "1.65 to 1.81 Å"}, "size_correction_in_the_barrier_eV": -0.04, "by_the_learned_potential_alone": {"barrier_eV": 0.08, "energies_along_the_limiting_hop_without_size_correction_eV": [0.0, 0.05, 0.15, 0.19, 0.14, 0.05, 0.01], "limiting_hop_bows_by_Å": 0.0}}, "ground_state": {"method": "r²SCAN", "program": "dft", "energy_above_hull_meV_per_atom": 57, "magnetic_order": "none"}, "notes_on_the_results": {"notes": ["As the potential relaxes it, without DFT, the interstitial can rest in several forms. Form A is at (0.50, 0.25, 0.13), with 4 O at 1.92 Å, 1 Ga at 2.49 Å and 2 Zn at 2.38 Å. Form B, which is 0.04 eV higher, is at (0.29, 0.75, 0.19), with 3 O at 1.85 to 2.00 Å, 2 more O at 2.25 Å and 2 Ga at 2.43 Å (1 atom of Ga has moved 1.4 Å). Form C, which is 0.69 eV higher, is at (0.28, 0.01, 0.09), with 4 O at 1.87 to 2.01 Å, 3 Ga at 2.42 to 2.81 Å and 1 Zn at 2.41 Å.", "The potential's figures are counted from its own lowest form, which it puts 0.04 eV below the one that is lowest in HSE06.", "For comparison, r²SCAN by the DFT code puts the limiting saddle −0.10 eV above the same form of the interstitial, with the same correction for the cell's size, where HSE06 has 0.02.", "On the interstitial and the saddle as r²SCAN had relaxed them, HSE06 found forces of 0.06 and 0.05 eV/Å (rms), for which the change from relaxing, under 0.02 eV, was only estimated.", "Of 11 candidate hops, the potential has a finished band for 9. With no correction for the cell's size, it has the limiting hop's top at 0.19 eV. The lowest hops that this calculation left to the potential are one from form B to form B, of 2.38 Å along a, with its top at 0.57 eV by a path that bows 2.6 Å; one from form A to form C, in which 2 atoms move, but not in step, by 2.00 and 1.77 Å, at 0.83 eV; one from form A to form C, of 1.95 Å, at 0.83 eV. Those with no finished band include one from form B to form C, of 1.75 Å, whose roughly relaxed middle lies at 1.23 eV.", "HSE06's barrier was sought only for the easiest path. In the semilocal functional, the easiest path takes 0.10 eV, and joining hops into one network in all three directions takes 0.86 eV with a size correction, by a calculation that rests partly on structures which only the potential relaxed.", "In the supercell the potential has 0.19 eV for the saddle that limits its own easiest path, and on the same structures, with no atom moved, a second potential, PET-OMat, has 0.13 eV.", "The remaining notes are on the crystal's structure and ground state.", "The crystal lies 57 meV per atom above another structure of this formula, one from the Materials Project in space group Fd-3m."]}, "run_times": {"this_property": ["HSE06 single point, 4 runs: from 13 s (14 atoms, 48 k-points) to 26 s (57 atoms, 1 k-point, charged cell) on 16 vCPUs (AMD EPYC), summing to 86 s.", "r²SCAN single point (14 atoms, 48 k-points): 7 s on 4 vCPUs (AMD EPYC).", "The learned potential PET-MAD, relaxations and nudged elastic bands for an interstitial's hops, then single points of the smaller cell in PET-OMat (57 atoms, at least 9 paths, minima and saddles relaxed again with 225 atoms): 42 min on 16 vCPUs (AMD EPYC).", "The learned potential PET-MAD, finite-difference Hessian to precondition DFT's steps, 3 runs (57 atoms): 34 to 35 s each on 4 vCPUs (Intel Xeon), summing to 1.7 min.", "r²SCAN single point, 6 runs (57 atoms, 1 k-point, charged cell): 9 to 14 s each on 4 vCPUs (AMD EPYC), summing to 74 s.", "Together these used 12 vCPU-hours."]}}